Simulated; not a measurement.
{"formula": "NdRh2Ge2", "space_group": "I4/mmm", "property": "surface energy and work function", "of": {"face": "(1 0 1)", "termination": "half a plane of Nd, with Rh at 0.97 Å beneath it as cut"}, "method": {"name": "r²SCAN on a slab", "program": "our DFT code", "known_error": "In our r²SCAN tests, work functions were 0.2 eV too low on average and up to 0.7 (37 faces of 16 crystals), and five elements' mean surface energies within 21% of measurement; compounds' are untested."}, "notes": ["The surface stress is rough: in our test on one face of a metal, it went from 0.8 to 1.9 N/m with the mesh and the thickness.", "The cut leaves half of one plane on each side, and a face that ends in a whole plane can have very different values.", "The cut breaks 17.1 Nd–Ge (3.22 Å), 17.1 Nd–Rh (3.34 Å), 8.5 Rh–Ge (2.45 Å) and 8.5 Rh–Rh (2.94 Å) bonds per nm², for the two new faces together.", "The slab is bare and stoichiometric. A learned potential (PET-OMat) chose its cut and starting positions, from which r²SCAN relaxed it. A reconstruction may have been missed, and no other thickness was tried.", "The remaining notes are on the crystal's structure and ground state.", "Nd is calculated as trivalent, with its 4f electrons held in the core, so their moment and levels are left out. Its PAW file is pslibrary's, regenerated with an added f projector that was set by agreement with VASP."], "caution": "The crystal's structure or ground state is in some doubt; see the notes after the results.", "structure": {"cell": {"a": 4.153, "c": 10.475}, "sites": [["Nd", "2a", 0, 0, 0], ["Rh", "4d", 0, 0.5, 0.25], ["Ge", "4e", 0, 0, 0.375]], "relaxed_in": "r²SCAN", "starting_structure": "a measured one from the Crystallography Open Database", "slab": {"atoms": 40, "thickness_A": 15.4, "surface_cell": {"a": 4.15, "b": 11.27, "gamma": 90.0}}}, "values": {"surface_energy_J_per_m2": 1.62, "work_function_eV": 3.34, "tensile_surface_stress_averaged_over_directions_N_per_m": 0.3, "outer_atoms_move_out_from_slab_middle_A": {"Nd": -0.25}}, "ground_state": {"method": "r²SCAN", "program": "our DFT code", "energy_above_hull_meV_per_atom": 0, "magnetic_order_without_4f_moments": "none"}, "notes_on_the_results": {"notes": ["Another cut of this face gives 1.63 J/m², as the mean of its two sides.", "The remaining notes are on the crystal's structure and ground state.", "Learned potentials relaxed some other structures of this formula and put them higher, and DFT didn't calculate them, so one may still be lower."]}, "run_times": {"this_property": ["The learned potential PET-OMat, first guess at the structure, which DFT may not use (5 atoms): 6 s on 4 vCPUs (AMD EPYC).", "The learned potential PET-OMat, screening and relaxations of candidate slabs, 3 runs (at most 112 atoms): from 23 s (1 face) to 95 s (13 faces) on 16 vCPUs, summing to 2.5 min.", "Our DFT code, r²SCAN relaxation in a fixed cell, 5 runs (cell with vacuum): from 16 s (15 atoms, 81 k-points, 5 steps) to 85 s (40 atoms, 36 k-points, 6 steps) on 16 vCPUs (AMD EPYC), summing to 4.9 min.", "Our DFT code, r²SCAN single point, 4 runs: from 59 s (5 atoms, 2,548 k-points) to 1.7 min (15 atoms, 196 k-points, cell with vacuum) on 4 vCPUs (Intel Xeon), summing to 5.6 min.", "Our DFT code, r²SCAN single point, 6 runs: from 22 s (10 atoms, 1,300 k-points) to 93 s (40 atoms, 70 k-points, cell with vacuum) on 16 vCPUs, summing to 5.9 min.", "Together these used 3.9 vCPU-hours.", "These runs were for 5 cuts of its faces together."]}}